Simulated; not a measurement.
{"material": "amorphous As₁₉Se₈₁", "nominal_atomic_percent": {"As": 19.0, "Se": 81.0}, "how_its_cells_were_made": "A learned potential (a NEP) cooled 6 melts of about 100 atoms (starting temperature 1200 K) at 0.7 K/ps, under 0.3 GPa, and another, PET-MAD, annealed them. VASP, in r²SCAN+rVV10 without spin, then relaxed each glass's atoms and volume at 0 K. The melts were cooled under a load, which was chosen to bring six trial glasses near their measured densities. So fast a quench leaves more disorder than a real glass has, and the composition may really crystallise or unmix.", "cell": "Number 5 of 6. One cell's values scatter about the glass's.", "atoms_in_the_cell": {"As": 20, "Se": 83}, "structure": {"method": "A learned potential's quench, last relaxed in r²SCAN+rVV10 by our DFT code.", "cubic_cell_side_angstrom": 14.542, "positions_angstrom": {"As": [[14.32, 7.53, 0.98], [0.53, 8.05, 5.86], [10.2, 4.29, 9.55], [13.42, 7.26, 11.74], [10.02, 10.8, 0.79], [1.77, 9.29, 3.01], [0.59, 13.78, 9.42], [3.81, 12.89, 7.22], [12.58, 13.59, 11.99], [4.66, 12.37, 12.27], [3.46, 1.49, 5.36], [11.56, 0.01, 6.58], [7.77, 12.61, 13.19], [11.77, 5.81, 6.37], [4.16, 4.63, 9.48], [5.16, 8.67, 1.6], [13.12, 10.54, 13.41], [4.02, 2.18, 12.05], [12.93, 3.21, 6.05], [4.79, 0.38, 2.61]], "Se": [[4.58, 12.59, 3.05], [2.56, 6.99, 6.76], [2.55, 1.31, 3.19], [3.25, 7.76, 0.44], [12.99, 12.63, 6.25], [1.11, 6.24, 12.01], [0.18, 5.33, 2.0], [13.19, 1.42, 7.65], [2.16, 0.13, 6.92], [2.37, 11.23, 8.32], [9.91, 7.73, 10.08], [9.51, 3.01, 7.75], [7.74, 7.71, 10.98], [6.22, 5.01, 1.46], [1.83, 1.26, 12.73], [6.14, 3.26, 9.2], [2.14, 7.41, 10.3], [2.56, 2.83, 9.18], [0.19, 1.04, 11.04], [3.3, 4.31, 0.57], [3.59, 9.0, 11.51], [5.9, 14.09, 13.55], [14.39, 12.6, 13.25], [11.85, 8.58, 6.25], [5.6, 0.51, 4.93], [12.99, 12.74, 9.75], [9.53, 5.57, 0.01], [9.18, 9.15, 13.72], [12.9, 8.12, 2.82], [13.2, 13.44, 2.67], [7.96, 1.81, 2.21], [11.14, 11.61, 12.43], [11.52, 2.55, 10.58], [12.22, 5.53, 8.65], [13.69, 8.78, 7.76], [9.64, 6.9, 4.15], [1.42, 11.3, 1.66], [1.18, 10.22, 5.18], [12.54, 7.09, 13.96], [0.72, 4.17, 8.65], [4.18, 3.85, 6.05], [7.52, 12.18, 6.76], [10.53, 9.9, 9.45], [7.76, 2.39, 13.25], [10.34, 13.78, 8.52], [0.6, 4.17, 6.26], [5.87, 12.48, 10.19], [4.1, 9.43, 3.63], [12.86, 3.73, 12.06], [12.62, 1.35, 0.28], [10.14, 11.41, 4.04], [6.31, 3.48, 6.82], [8.18, 12.41, 0.98], [6.26, 10.67, 12.83], [5.22, 6.64, 2.92], [8.61, 4.49, 12.64], [3.76, 11.73, 1.03], [0.89, 3.96, 0.26], [10.49, 0.27, 0.5], [10.19, 10.06, 7.14], [1.94, 12.09, 10.46], [14.08, 9.56, 11.42], [6.25, 3.25, 3.07], [9.34, 9.6, 2.76], [14.42, 13.62, 4.67], [9.48, 0.76, 12.98], [4.65, 14.16, 9.05], [12.06, 3.56, 14.3], [4.4, 8.45, 6.62], [13.12, 11.15, 2.26], [4.19, 4.58, 11.88], [8.18, 14.24, 7.7], [9.4, 1.45, 4.0], [13.03, 2.3, 3.81], [8.02, 12.47, 4.48], [2.45, 9.41, 13.48], [11.37, 6.2, 2.76], [10.94, 3.18, 3.33], [4.17, 2.23, 14.49], [9.51, 5.24, 6.06], [8.12, 7.42, 0.43], [5.12, 8.93, 8.77], [6.38, 6.93, 9.27]]}}, "density": {"method": "The volume that VASP's r²SCAN+rVV10 gave after the learned potential's quench.", "known_error": "It was about 4% under the measured density in 32 chalcogenide glasses and films.", "g_per_cm3": 4.35}, "thermal_conductivity": {"method": "Calculated by the harmonic theory of Allen and Feldman, in r²SCAN+rVV10 without spin, by our plane-wave PAW DFT code. That relaxed the cell's atoms again at its volume, to 0.003 eV/Å, and found its force constants by perturbation theory, at 300 eV and Γ. They were interpolated to 4×4×4 wavevectors. The long-ranged forces of the Born charges are left out in this cell, where the filled and empty levels at that k-point, which may be a defect's, lie within 0.5 eV, and the levels there are smeared by 0.05 eV. A mode's diffusivity sums its couplings to the others by the heat flux, and we gave that sum's delta function a Gaussian's standard deviation of 0.34 meV, which is four spacings of the lower half of the modes. The modes have Bose–Einstein statistics, and the structure is frozen at every temperature. Anharmonicity, the long free paths of sound waves, any electrons' heat and a film's interfaces are left out.", "known_error": "It usually reads low, and it failed its check on changes. For about 35 chalcogenide glasses and films at room temperature, it gave a median of about 0.75 of the measured value, and 0.6 to 1.15 for eight in ten. Most bulk selenides read about 0.7, as did Ge₂Sb₂Te₅, the best-measured film, while one laboratory's films and two Te-rich glasses mostly read high. It followed the changes among bulk Ge–Ga–Se glasses, but among like tellurides it did worse than assuming none. Other temperatures are unchecked, and many such glasses soften or crystallise below 600 K.", "cautions": ["Some of these results are doubtful; see the notes after them."], "at_300_k_w_per_m_k": 0.147, "along_x_y_and_z_at_300_k_w_per_m_k": [0.139, 0.146, 0.155], "by_temperature_w_per_m_k": {"100 K": 0.135, "150 K": 0.142, "200 K": 0.145, "250 K": 0.146, "300 K": 0.147, "400 K": 0.148, "500 K": 0.148, "600 K": 0.148}, "notes_on_the_results": {"cautions": ["In this cell, some interpolated modes away from Γ are imaginary, and are left out."]}}, "run_times": ["r²SCAN+rVV10 relaxation, perturbation theory and Allen–Feldman sums in our DFT code (103 atoms): 763 s on 16 vCPUs (AMD EPYC)."]}